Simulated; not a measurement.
{"formula": "TlMnAlF6", "space_group": "Imma", "property": "magnetocrystalline anisotropy and orbital moments", "method": {"name": "r²SCAN with spin–orbit coupling, in the projected form, by second variation, without the spins' canting", "program": "dft", "known_error": "On insulators with first-row d³ or high-spin d⁵ ions in our tests, it missed the measured anisotropy by up to 0.35 meV per magnetic atom. On eight of those in the DFT code, second variation missed by up to 0.13 meV, which was half of that crystal's measured value, and gave the wrong sign for one with a tiny anisotropy. r²SCAN has no unique form for spins that can tilt. On 60 random magnets with small cells, in the DFT code but with older PAW data and coarser k-meshes, the spin–orbit part in its multicollinear form, which we trust less, differed from the projected form's by a median of 21%, and had the other sign for 6."}, "notes": ["These values belong to the calculated collinear order, which may well not be the real one, and another order would have others.", "Spin–orbit coupling is added to the collinear state by second variation. In r²SCAN the spin moments within atomic spheres are Mn ±4.23 μB. This calculation leaves out the U, so its moments and gap differ from the ground state's. Without spin–orbit coupling, and on a rough k-mesh, the gap is about 2.9 eV.", "With so heavy an element, second variation can be a third off a self-consistent result.", "The anisotropy is for 0 K, and includes the dipolar energy.", "The remaining notes are on the crystal's structure and ground state.", "In our tests on five chlorides and bromides, the gap in r²SCAN with a U was up to 1.5 eV too narrow. We have tested no fluoride, whose gap may be several eV too narrow.", "With spin–orbit coupling a gap in r²SCAN+U is usually too narrow, so it needn't be nearer the real one than the gap without.", "r²SCAN+U can choose the wrong magnetic order, or give one to a crystal that really has none."], "caution": "Some of these results are doubtful; see the notes after them.", "structure": {"cell": {"a": 7.143, "b": 7.284, "c": 10.087}, "sites": [["Tl", "4e", 0, 0.25, 0.6283], ["Mn", "4a", 0, 0, 0], ["Al", "4c", 0.25, 0.25, 0.25], ["F", "4e", 0, 0.25, 0.2773], ["F", "4e", 0, 0.25, 0.8984], ["F", "16j", 0.2264, 0.0754, 0.1258]], "relaxed_in": "r²SCAN+U (U = 1.7 eV on Mn)", "starting_structure": "a guess, made by putting other elements into another crystal's structure, and relaxing or resizing it with learned potentials"}, "values": {"anisotropy_constant_MJ_per_m3": 0.0021, "anisotropy_energy_meV_per_magnetic_atom": 0.0017, "hard_axis": "b", "direction_is_clear_of_the_known_error": false}, "ground_state": {"method": "r²SCAN+U", "program": "dft", "energy_above_hull_meV_per_atom": 0, "magnetic_order": "antiferromagnetic"}, "notes_on_the_results": {"notes": ["In the calculated order, spins are opposed in all of the Mn–Mn pairs at 3.64 Å. The real crystal's pattern can be another.", "The easiest direction comes out as a. Spins along c cost 0.0017 meV per magnetic atom more, and along b, the hardest, 0.0865. The barrier between the first two is K = 0.0021 MJ/m³, to within about 0.0001 from the k-points and their smearing. K is less than semilocal functionals usually miss by in an insulator, so which direction is easier isn't settled.", "In meV per magnetic atom, the energy along c less that along a is made of −0.0067 from spin–orbit coupling in second variation and +0.0084 from the dipolar fields between the atoms (without a sample's shape). Half the change in each element's spin–orbit energy is Tl −0.0071, Mn +0.0019, Al +0.0000, F −0.0022. That splits what two elements cause together equally between them, and would add up to the first part if second order were exact.", "Orbital moments projected on orthogonalised (Löwdin) atomic orbitals are all under 0.002 μB.", "The dipolar part is summed over the spin density of the run without spin–orbit coupling. It leaves out each atom's field on itself, taking an atom to be all the points that lie nearest to it. With touching spheres as the atoms, it would be +0.0037 meV per magnetic atom, in place of +0.0084.", "In its projected form, r²SCAN sees the spin density only along the direction that is being tested, so a tilt of the spins away from that direction has no exchange field. Symmetry lets the spins cant when they lie along some of these directions. The projected form leaves out the energy of that canting, which can exceed the whole anisotropy, and reverse its sign. Second variation in the multicollinear form, which includes canting but can also give an ion a false anisotropy, above all one of spin ½, would make the whole energy along c less that along a +0.0021 meV per magnetic atom, in place of +0.0017.", "The finest k-mesh has 384 points, with a smearing of 0.05 eV. The directions are compared by their free energies at that smearing. The PAW data and the cutoff, of 627 eV, are the defaults of the DFT code."]}, "run_times": {"this_property": ["r²SCAN single point (18 atoms, 48 k-points, spin-polarised): 17 s on 4 vCPUs (AMD EPYC).", "NumPy and SciPy, dipolar sum over the spin density: 12 s on 4 vCPUs (AMD EPYC).", "r²SCAN single point with force-theorem magnetic anisotropy, continued from the converged state, 2 runs (18 atoms, 48 k-points, 384-point k-mesh for the non-self-consistent bands, spin-polarised): 2.1 to 3.0 min each on 4 vCPUs (AMD EPYC).", "Together these used 23 vCPU-minutes."]}}